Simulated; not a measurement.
{"formula": "HfMn2Al5", "space_group": "I4/mmm", "property": "relaxed structure and formation energy", "method": {"name": "r²SCAN", "program": "dft", "known_error": "On magnetic metals in our tests, it missed measured formation enthalpies by 0.08 eV per atom and volumes by 2% on average. Its competing phases and elements may have used any of our builds. Put on one zero, their energies agreed within 0.13 meV per atom in nine of ten, but about one magnetic run in fifty ended in another state."}, "notes": ["A learned potential took the relaxation's first steps, and DFT finished it. No distortion of lower symmetry was looked for, except any that an order of spins or orbitals brings, so the crystal may be unstable against one.", "The values with spin–orbit coupling rest on a further run, with no atom moved and the spins started along c. All the others leave it out.", "The hull is built from a list of measured and predicted phases of these elements, in the same method. Most of those were relaxed by a learned potential and then loosely by DFT, which in a few left the potential's cell as it was.", "In our tests the cohesive energies of 22 transition metals missed by 0.4 eV per atom on average, and a compound carries its elements' errors in proportion.", "The states at the Fermi level are averaged over about 0.1 eV.", "A label such as Al1 counts that element's sites, in the structure's order.", "The formation energy is relative to hcp Hf, antiferromagnetic δ-Mn (lower in r²SCAN than its usual form) and fcc Al.", "Our list of phases has no other structure of this formula, so none was compared.", "r²SCAN can give a metal moments that are too large, or that the real one lacks, and can choose the wrong order."], "values": {"formation_energy_eV_per_atom": -0.388, "energy_above_hull_meV_per_atom": 0, "cohesive_energy_eV_per_atom": 4.24, "band_gap_eV": 0.0, "states_at_fermi_level_per_eV_per_atom": 0.33, "unenhanced_sommerfeld_coefficient_mJ_per_K2_per_mol_of_atoms": 0.78, "density_g_per_cm3": 5.79, "volume_Å3_per_atom": 15.17, "magnetic_order": "ferromagnetic", "kind_of_order_is_decided_in_this_method": true, "net_moment_μB_per_formula_unit": 5.63, "formation_energy_with_spin_orbit_eV_per_atom": -0.388, "band_gap_with_spin_orbit_eV": 0.0, "states_at_fermi_level_with_spin_orbit_per_eV_per_atom": 0.34, "dimensions_of_bonding": 3, "is_polar": false, "nearest_neighbours_Å": {"Mn–Al": 2.57, "Hf–Al": 2.8}, "neighbours": {"Hf": "12 Al (4 at 2.80 and 8 at 2.91 Å) [cuboctahedron]", "Mn": "8 Al (4 at 2.57 and 4 at 2.71 Å) and 4 Mn at 2.81 Å [cuboctahedron]", "Al1": "4 Hf at 2.80 Å and 8 Al at 2.91 Å [cuboctahedron]", "Al2": "4 Mn (2 at 2.57 and 2 at 2.71 Å), 6 Al (4 at 2.80 and 2 at 2.91 Å) and 2 Hf at 2.91 Å [cuboctahedron]"}, "shortest_distances_of_other_pairs_Å": {"Hf–Mn": 3.77, "Hf–Hf": 3.96}, "lowest_mixture_of_other_formulas": [{"formula": "HfAl3", "space_group": "I4/mmm", "share_of_atoms": 0.5, "formation_energy_eV_per_atom": -0.439, "structure_is_from": "the Materials Project"}, {"formula": "MnAl", "space_group": "P4/mmm", "share_of_atoms": 0.5, "formation_energy_eV_per_atom": -0.324, "structure_is_from": "the Materials Project"}], "energy_above_that_mixture_meV_per_atom": -7}, "structure": {"cell": {"a": 3.957, "c": 15.503}, "sites": [["Hf", "2a", 0, 0, 0], ["Mn", "4e", 0, 0, 0.2431], ["Al", "2b", 0, 0, 0.5], ["Al", "8g", 0, 0.5, 0.1375]], "relaxed_in": "r²SCAN", "before_relaxation": {"source": "a calculated one from the Open Quantum Materials Database", "space_group": "I4/mmm", "cell": {"a": 3.949, "c": 15.474}, "sites": [["Hf", "2a", 0, 0, 0], ["Mn", "4e", 0, 0, 0.2438], ["Al", "2b", 0, 0, 0.5], ["Al", "8g", 0, 0.5, 0.1406]]}}, "notes_on_the_results": {"notes": ["The relaxed crystal is itself among the listed phases, one built by analogy."]}, "run_times": {"relaxation_and_ground_state": ["The learned potential PET-OMat, first guess at the structure, which DFT may not use (8 atoms): 12 s on 4 vCPUs (Intel Xeon).", "r²SCAN single point, 11 runs: from 7 s (8 atoms, 64 k-points, spin-polarised) to 24 s (16 atoms, 196 k-points, spin-polarised, light settings) on 4 vCPUs (AMD EPYC), summing to 2.7 min.", "r²SCAN single point, 7 runs (spin-polarised): from 9 s (16 atoms, 200 k-points, light settings) to 28 s (32 atoms, 128 k-points, light settings) on 16 vCPUs (AMD EPYC), summing to 2.0 min.", "r²SCAN relaxation, 3 runs (spin-polarised, 6 steps): from 12 s (8 atoms, 400 k-points) to 24 s (16 atoms, 200 k-points) on 16 vCPUs (AMD EPYC), summing to 53 s.", "r²SCAN single point with band energies (8 atoms, 784 k-points, bands at 172 k-points, spin-polarised): 18 s on 16 vCPUs (AMD EPYC).", "r²SCAN single point with density of states (8 atoms, 144 k-points, 1,152-point k-mesh for the density of states, spin-polarised): 17 s on 4 vCPUs (AMD EPYC).", "r²SCAN+SOC single point with density of states (8 atoms, 144 k-points, 1,152-point k-mesh for the density of states): 13 s on 16 vCPUs (AMD EPYC).", "Together these used 68 vCPU-minutes."]}}